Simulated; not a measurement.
{"formula": "Mg(OH)2", "space_group": "P-3m1", "property": "the optical frequencies, with the atoms that move in each", "method": {"name": "lattice dynamics at Γ, starting from the crystal as relaxed in revPBE+D3", "program": "our DFT code", "run_in": "revPBE+D3", "as_run": ["Our DFT code calculated the vibrations at Γ by perturbation theory in revPBE+D3, for the relaxed crystal."], "in_general": "The harmonic frequencies at the zone centre of the primitive cell are calculated in the ground state's own method and magnetic order, for a metal or an insulator. They leave out the longitudinal shift, anharmonicity and the rest of the zone, so they can't show that a crystal is stable. Against 15 or more crystals' measurements, r²SCAN's and HSE06's highest frequency was typically 2 or 3% off, more if soft. Our DFT code gives the force constants, or VASP the forces on displaced atoms, from which our own scripts take them. The scripts impose the crystal's symmetry and the acoustic sum rule, and find the modes."}, "notes": ["Our DFT code calculated the vibrations at Γ by perturbation theory in revPBE+D3, for the relaxed crystal."], "values": {"lowest_optical_vibration_at_Γ_in_cm⁻¹": 285, "highest_vibration_at_Γ_without_the_longitudinal_shift_in_cm⁻¹": 3745}, "structure": {"cell": {"a": 3.162, "c": 4.562}, "sites": [["Mg", "1a", 0, 0, 0], ["O", "2d", "1/3", "2/3", 0.2287], ["H", "2d", "1/3", "2/3", 0.4406]], "relaxed_in": "revPBE+D3", "starting_structure": "a measured one from the Crystallography Open Database"}, "notes_on_the_results": {"notes": ["Optical vibrations at Γ in cm⁻¹, each with the element that has the largest share of its kinetic energy: 285 (×2, 99% O), 366 (×2, 58% Mg), 404 (×2, 95% H), 464 (94% O), 471 (58% Mg), 859 (×2, 99% H), 3691 (94% H), 3745 (94% H). In a polar crystal these are the transverse frequencies.", "Each element's frequency in cm⁻¹, if one of its atoms moved in every primitive cell, all in step, with the other atoms held, as a root mean square over sites and directions: Mg 309, O 603 and H 2154. That leaves out the forces between an atom and its own copies, the nearest 3.2 Å away, so an atom that moved alone could be far faster. The root mean square of all the frequencies at Γ, with the three acoustic ones as zero, is 1422 cm⁻¹."]}, "run_times": {"this_calculation": ["Our DFT code, revPBE+D3 DFPT Γ-point phonons with their ground state (5 atoms, 245 k-points): 3 s on 4 vCPUs (Intel Xeon)."]}}